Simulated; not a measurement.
{"formula": "Bi2MgVO6", "space_group": "P2_1/c", "property": "relaxed structure and formation energy", "method": {"name": "r²SCAN+U (U = 1 eV on V)", "program": "dft", "known_error": "On oxides and halides with a U in our tests, it missed measured formation enthalpies by 0.03 eV per atom and volumes by 1% on average. Its competing phases and elements may have used any of our builds. Put on one zero, their energies agreed within 0.13 meV per atom in nine of ten, but about one magnetic run in fifty ended in another state."}, "notes": ["A learned potential took the relaxation's first steps, and DFT finished it. No distortion of lower symmetry was looked for, except any that an order of spins or orbitals brings, so the crystal may be unstable against one.", "The values with spin–orbit coupling rest on a further run, with no atom moved and the spins started along c. All the others leave it out. In our tests on four compounds of Pb, formation energies lay 0.12 eV per atom below measured enthalpies on average without the coupling, and 0.03 below with it.", "The hull is built from a list of measured and predicted phases of these elements, in the same method. Most of those were relaxed by a learned potential and then loosely by DFT, which in a few left the potential's cell as it was.", "The energies of the metals with a U, and of O₂, F₂ and Cl₂, each have a shift that is fitted to measured formation enthalpies.", "A label such as O1 counts that element's sites, in the structure's order.", "The formation energy is relative to rhombohedral Bi, hcp Mg, V's fitted energy and O₂'s fitted energy.", "Our list of phases has no other structure of this formula, so none was compared.", "In our tests on six oxides and oxyhalides of Ti or V with one d electron, the gap in r²SCAN with a U was 0.1 to 0.7 eV too narrow in three, but about 0.8 too wide in the three whose measured gaps are only 0.1 to 0.2 eV.", "r²SCAN+U can choose the wrong magnetic order, or give one to a crystal that really has none.", "A U can give moments to a compound with one d electron that really has none, as it does the metal SrVO₃, and VO₂, whose ions really pair."], "caution": "Some of these results are doubtful; see the notes after them.", "values": {"formation_energy_eV_per_atom": -2.038, "energy_above_hull_meV_per_atom": 54, "band_gap_eV": 1.24, "gap_is_direct": false, "least_direct_gap_eV": 1.48, "density_g_per_cm3": 8.09, "volume_Å3_per_atom": 12.09, "magnetic_order": "ferromagnetic", "kind_of_order_is_decided_in_this_method": true, "net_moment_μB_per_formula_unit": 1.0, "formation_energy_with_spin_orbit_eV_per_atom": -1.942, "band_gap_with_spin_orbit_eV": 1.24, "dimensions_of_bonding": 3, "is_polar": false, "nearest_neighbours_Å": {"V–O": 1.86, "Mg–O": 2.07, "Bi–O": 2.27}, "neighbours": {"Bi": "8 O at 2.27 to 2.99 Å [1 more O at 3.22 Å]", "Mg": "6 O (4 at 2.07 and 2 at 2.18 Å) [MgO₆ octahedron, angles 82 to 98°]", "V": "6 O (2 at 1.86, 2 at 2.00 and 2 at 2.01 Å) [VO₆ octahedron, angles 87 to 93°]", "O1": "1 V at 2.01 Å, 1 Mg at 2.07 Å and 2 Bi at 2.27 and 2.36 Å", "O2": "1 V at 2.00 Å, 1 Mg at 2.07 Å and 3 Bi (1 at 2.33, 1 at 2.35 and 1 at 2.99 Å)", "O3": "1 V at 1.86 Å, 1 Mg at 2.18 Å and 3 Bi (1 at 2.53, 1 at 2.64 and 1 at 2.85 Å)"}, "shortest_distances_of_other_pairs_Å": {"Bi–Mg": 3.08, "Bi–V": 3.25, "Bi–Bi": 3.67, "Mg–V": 3.92}, "lowest_mixture_of_other_formulas": [{"formula": "BiMgVO5", "space_group": "P2_1/c", "share_of_atoms": 0.751, "formation_energy_eV_per_atom": -2.328, "structure_is_from": "the Materials Project"}, {"formula": "Bi24V2O41", "space_group": "P222", "share_of_atoms": 0.203, "formation_energy_eV_per_atom": -1.506, "structure_is_from": "the Materials Project"}, {"formula": "Bi", "share_of_atoms": 0.033}, {"formula": "MgO", "space_group": "Fm-3m", "share_of_atoms": 0.012, "formation_energy_eV_per_atom": -3.047, "structure_is_from": "the Materials Project"}], "energy_above_that_mixture_meV_per_atom": 54}, "structure": {"cell": {"a": 5.38, "b": 5.692, "c": 9.525, "beta": 124}, "sites": [["Bi", "4e", 0.225, 0.061, 0.7284], ["Mg", "2a", 0, 0, 0], ["V", "2d", 0.5, 0, 0.5], ["O", "4e", 0.1677, 0.0341, 0.2545], ["O", "4e", 0.2087, 0.6832, 0.0245], ["O", "4e", 0.3611, 0.2309, 0.0457]], "relaxed_in": "r²SCAN+U (U = 1 eV on V)", "before_relaxation": {"source": "a calculated one from the Alexandria database", "space_group": "P2_1/c", "cell": {"a": 5.446, "b": 5.755, "c": 9.616, "beta": 124.43}, "sites": [["Bi", "4e", 0.2333, 0.0588, 0.7323], ["Mg", "2a", 0, 0, 0], ["V", "2d", 0.5, 0, 0.5], ["O", "4e", 0.1621, 0.0359, 0.2545], ["O", "4e", 0.2157, 0.6838, 0.03], ["O", "4e", 0.3678, 0.2255, 0.05]]}}, "notes_on_the_results": {"notes": ["Through its 8 O, Bi shares faces with 1 Mg and 1 V, edges with 4 Bi, 2 Mg and 2 V, and corners with 6 Bi, 1 Mg and 1 V. Through its 6 O, Mg shares faces with 2 Bi, edges with 4 Bi, and corners with 2 Bi and 6 V. Through its 6 O, V shares faces with 2 Bi, edges with 4 Bi, and corners with 2 Bi and 6 Mg.", "Occupations of the d shells' natural orbitals, out of 1 for each spin, with U = 1 eV on V: V, majority 0.99, 0.37, 0.28, 0.25, 0.23 and minority 0.32, 0.27, 0.19, 0.18, 0.10.", "The electrons with a U may settle in several states, and this is the lowest that a search found in this cell.", "The band gap is indirect, from a point near k = (0.5, 0.28, 0) to Γ. Both edges of the gap belong to the majority spin. The least direct gap within one spin lies at a point near k = (0.37, 0.25, −0.68). Here k is in the reciprocal axes of the conventional cell."]}, "run_times": {"relaxation_and_ground_state": ["The learned potential PET-OMat, first guess at the structure, which DFT may not use (20 atoms): 7 s on 4 vCPUs (AMD EPYC).", "r²SCAN+U single point, 9 runs (20 atoms): from 7 s (36 k-points, light settings) to 17 s (48 k-points, spin-polarised, light settings) on 4 vCPUs (AMD EPYC), summing to 2.0 min.", "r²SCAN+U single point, 13 runs (spin-polarised): from 8 s (20 atoms, 36 k-points, light settings) to 2.3 min (80 atoms, 48 k-points) on 16 vCPUs (AMD EPYC), summing to 6.6 min.", "r²SCAN+U search for the lowest filling of the orbitals, 2 runs (20 atoms, 12 k-points, spin-polarised, light settings): 13 to 39 s each on 4 vCPUs (AMD EPYC).", "r²SCAN+U relaxation (20 atoms, 36 k-points, spin-polarised, 9 steps): 25 s on 16 vCPUs (AMD EPYC).", "r²SCAN+U single point with band energies, 4 runs (20 atoms, spin-polarised): from 9 s (24 k-points, bands at 21 k-points) to 33 s (192 k-points, bands at 100 k-points) on 16 vCPUs (AMD EPYC), summing to 88 s.", "r²SCAN+U+SOC single point with band energies (20 atoms, 24 k-points, bands at 21 k-points): 27 s on 16 vCPUs (AMD EPYC).", "Together these used 2.6 vCPU-hours."]}}